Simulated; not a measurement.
{"formula": "BiIn2Te4", "space_group": "I4/m", "property": "band gap", "method": {"name": "HSE06, without phonons or spin–orbit coupling", "program": "dft", "known_error": "We have no test on such magnets, and in our tests on 44 magnetic insulators of 3d metals HSE06 missed the measured gap by 0.7 eV on average."}, "notes": ["Whether the gap is direct is judged in the zone of the magnetic cell, which is twice as large as the crystal's primitive cell and folds its bands.", "Spin–orbit coupling, which is left out, may narrow or close this gap.", "In our tests on 266 insulators with bismuth, it took 0.45 eV off the gap in the median, and up to 1.7.", "HSE06 with spin–orbit coupling isn't set up here for magnets.", "The remaining notes are on the crystal's structure and ground state.", "The ground state's two gaps alone don't show whether spin–orbit coupling has inverted the bands.", "r²SCAN+rVV10 can choose the wrong magnetic order, or give one to a crystal that really has none."], "caution": "The crystal's structure or ground state is in some doubt; see the notes after the results.", "structure": {"cell": {"a": 8.307, "c": 7.254}, "sites": [["Bi", "2a", 0, 0, 0], ["In", "4d", 0, 0.5, 0.25], ["Te", "8h", 0.1948, 0.327, 0]], "relaxed_in": "r²SCAN+rVV10", "starting_structure": "a calculated one from the Alexandria database"}, "values": {"band_gap_eV": 0.95, "gap_type": "indirect", "least_direct_gap_eV": 1.28, "band_gap_with_spin_orbit_eV": null, "sizes_of_the_largest_moments_within_atomic_spheres_μB": {"Bi": 0.44}}, "ground_state": {"method": "r²SCAN+rVV10", "program": "dft", "energy_above_hull_meV_per_atom": 78, "band_gap_eV": 0.61, "band_gap_with_spin_orbit_eV": 0.34, "magnetic_order": "antiferromagnetic"}, "notes_on_the_results": {"notes": ["The remaining notes are on the crystal's structure and ground state.", "The crystal lies 78 meV per atom above another structure of this formula, one built by analogy with a form of BiGa₂Se₄, in space group P4/nnc.", "A non-collinear magnetic order, of which none was calculated, is likely to be lower."]}, "run_times": {"this_property": ["HSE06 single point with band energies (14 atoms, 18 k-points, bands at 11 k-points, spin-polarised): 44 s on 32 vCPUs (AMD EPYC)."]}}